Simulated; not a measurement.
{"formula": "MgMn5Se6", "space_group": "C2/m", "property": "dielectric response", "method": {"name": "r²SCAN finite displacements for the vibrations and the Born charges, by forces and Berry phases, and PBEsol+U (U = 3.9 eV on Mn) perturbation theory for the electronic permittivity, at 0 K, in its magnetic order and averaged over that order's domains", "program": "dft", "known_error": "In our tests on magnetic insulators, nearly all with a U, PBEsol's electronic permittivity on its own structures was typically 17% above the measured one (17 crystals, whose mean errors ran from 5 to 40%), and in CrN, where it stood in as it does here, both permittivities were about 35% above those of one measured film."}, "notes": ["The indices and the reflectance, at normal incidence, hold well below the gap and above the vibrations, and the polarisability is by Clausius and Mossotti's relation. A single permittivity is a mean over directions, and the single index and the reflectance follow from the mean electronic permittivity. The principal indices are listed lowest first, and the birefringence is their spread.", "Tensors have x along a and y in the plane of a and b, and a Born tensor is that of the atom at its site's listed position, with a row for each direction of the field. An element's sites are numbered in the structure's order.", "The listed frequencies are harmonic, at Γ and transverse, with each degenerate set given once. Stability away from Γ wasn't calculated.", "The remaining notes are on the crystal's structure and ground state.", "r²SCAN can choose the wrong magnetic order, or give one to a crystal that really has none."], "caution": "Some of these results are doubtful; see the notes after them.", "structure": {"cell": {"a": 6.657, "b": 11.522, "c": 6.656, "beta": 109.42}, "sites": [["Mg", "2a", 0, 0, 0], ["Mn", "2d", 0, 0.5, 0.5], ["Mn", "4g", 0, 0.3337, 0], ["Mn", "4h", 0, 0.1671, 0.5], ["Se", "4i", 0.2509, 0, 0.7484], ["Se", "8j", 0.2496, 0.3327, 0.7501]], "relaxed_in": "r²SCAN", "starting_structure": "a calculated one from the Alexandria database"}, "values": {"static_permittivity": 24.5, "electronic_permittivity": 8.76, "ionic_permittivity": 15.8, "refractive_index": 2.96, "principal_refractive_indices": [2.952, 2.962, 2.967], "birefringence": 0.015, "reflectance_below_the_gap": 0.245, "electronic_polarisability_Å3_per_formula_unit": 41.5, "static_permittivity_tensor": [[25.2, 0, 1.3], [0, 22.4, 0], [1.3, 0, 26.1]], "electronic_permittivity_tensor": [[8.78, 0, 0.01], [0, 8.72, 0], [0.01, 0, 8.79]], "born_charges_e": [{"site": "Mg", "mean": 2.57, "tensor": [[2.55, 0, 0], [0, 2.57, 0], [0, 0, 2.58]]}, {"site": "Mn1", "mean": 2.73, "tensor": [[2.68, 0, 0.03], [0, 2.86, 0], [0.03, 0, 2.67]]}, {"site": "Mn2", "mean": 2.74, "tensor": [[2.71, 0, 0.03], [0, 2.59, 0], [0.02, 0, 2.93]]}, {"site": "Mn3", "mean": 2.72, "tensor": [[2.85, 0, 0.04], [0, 2.61, 0], [0.05, 0, 2.68]]}, {"site": "Se1", "mean": -2.69, "tensor": [[-2.66, 0, -0.15], [0, -2.66, 0], [-0.15, 0, -2.76]]}, {"site": "Se2", "mean": -2.71, "tensor": [[-2.76, 0.09, 0.03], [0.03, -2.63, 0.09], [0.03, 0.1, -2.73]]}], "infrared_active_frequencies_cm-1": [90, 92, 94, 106, 119, 120, 123, 127, 137, 141, 143, 155, 159, 171, 179, 212, 218, 239], "permittivity_that_each_adds": [0.04, 0.03, 0.02, 0.15, 0.29, 1.41, 3.46, 0.46, 4.14, 1.23, 3.11, 0.34, 0.12, 0.0, 0.19, 0.33, 0.3, 0.16], "other_optical_frequencies_cm-1": [84, 86, 92, 100, 100, 101, 128, 129, 142, 145, 163, 167, 170, 171, 177], "highest_polar_longitudinal_frequency_cm-1": 258}, "ground_state": {"method": "r²SCAN", "program": "dft", "energy_above_hull_meV_per_atom": 39, "magnetic_order": "antiferromagnetic"}, "notes_on_the_results": {"notes": ["Those differ slightly, which adds to the error of any difference between the runs, and can by itself fail a check.", "Perturbation theory here doesn't take r²SCAN with spin, so the electronic permittivity is PBEsol+U's, on the same structure. HSE06 gave no electronic permittivity. The response to a field didn't converge with the k-points of our usual mesh, and no finer one was run. So PBEsol stood in for HSE06, with a U of 3.9 eV on Mn. In our tests PBEsol+U's value was 8 to 34% above HSE06's in seven magnets, and 81% in one with a narrow gap, so it doesn't compare well with another crystal's in HSE06.", "Of the 15.8 that the ions add to the mean permittivity, 4.14 comes from the vibration at 137 cm⁻¹ (kinetic energy 54% Mn and 43% Se), 3.46 from that at 123 cm⁻¹ (62% Mn and 37% Se) and 3.11 from that at 143 cm⁻¹ (60% Mn and 40% Se). The lowest vibration that adds 0.1 or more is at 106 cm⁻¹ (56% Se and 34% Mn), and adds 0.15. The polar vibrations' mean frequency, weighted by what each adds and taken over inverse squares, is 135 cm⁻¹.", "The lowest optical vibration's kinetic energy is 73% Mn and 27% Se, and the highest one's 60% Mg and 38% Mn.", "The structure's symmetry forbids piezoelectricity.", "For comparison, the crystal was relaxed again and calculated wholly in PBEsol, with a U of 3.9 eV on Mn. Its volume there is 0.6% larger. Its gap on the k-mesh is then 1.35 eV. That gives a mean electronic permittivity of 8.74 and a static one of 22.7, with the lowest vibration at 83 cm⁻¹. That relaxation, and any run in PBEsol with phonons or Berry phases, count in this record's times, but not in its values.", "A separate calculation in HSE06, on the structure that is given, and free to go on to a finer k-mesh, gave a mean electronic permittivity of 7.67.", "The remaining notes are on the crystal's structure and ground state.", "In its magnetic order, a distortion shifts atoms by up to 0.02 Å, which is averaged out in the structure that is given.", "Without a U, the gap in r²SCAN of a compound with moments on an open d shell can be several times too narrow."]}, "run_times": {"this_property": ["r²SCAN finite-difference Γ-point phonons with their ground state (24 atoms, 32 k-points, spin-polarised): 54 min on 16 vCPUs (Intel Xeon).", "r²SCAN single point with Berry-phase polarisation, 37 runs (24 atoms, 60 k-points, spin-polarised): 61 s to 3.0 min each on 16 vCPUs (Intel Xeon), summing to 73 min.", "HSE06 single point (24 atoms, 12 k-points, spin-polarised): 2.2 min on 16 vCPUs (Intel Xeon).", "HSE06 DFPT permittivity and Born charges with their ground state (24 atoms, 12 k-points, spin-polarised): 49 min on 32 vCPUs (Intel Xeon).", "PBEsol+U single point (24 atoms, 18 k-points, spin-polarised): 27 s on 4 vCPUs (AMD EPYC).", "PBEsol+U single point, 2 runs (24 atoms, 90 k-points, spin-polarised): 21 to 78 s each on 16 vCPUs.", "PBEsol+U single point with band energies, 7 runs (24 atoms, 90 k-points, spin-polarised): from 28 s (bands at 15 k-points) to 2.0 min (bands at 91 k-points) on 16 vCPUs, summing to 8.0 min.", "PBEsol+U DFPT permittivity and Born charges with their ground state (24 atoms, 12 k-points, spin-polarised): 7.9 min on 16 vCPUs (Intel Xeon).", "PBEsol+U DFPT permittivity and Born charges with their ground state (24 atoms, 32 k-points, further k-points of its own for the field's response, spin-polarised): 11 min on 16 vCPUs (Intel Xeon).", "PBEsol+U relaxation (24 atoms, 18 k-points, spin-polarised, 4 steps): 11 s on 16 vCPUs (AMD EPYC).", "PBEsol+U DFPT Γ-point phonons, permittivity and Born charges with their ground state (24 atoms, 32 k-points, further k-points of its own for the field's response, spin-polarised): 17 min on 16 vCPUs (Intel Xeon).", "Together these used 73 vCPU-hours."]}}